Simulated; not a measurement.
{"material": "amorphous Ta₇₅Zr₂₅ oxide", "family": "optical oxide films and glasses", "design": {"base": "Ta", "second": "Zr", "second_percent": 25, "third": null, "third_percent": 0, "fourth": null, "fourth_percent": 0}, "nominal_atomic_percent": {"O": 70.37, "Ta": 22.22, "Zr": 7.41}, "method": "One cell of this glass, which learned potentials quenched from the melt and DFT then relaxed. One cell's values scatter about the glass's. Springs kept the hot anions from pairing. So fast a quench leaves more disorder than a real glass has, and the composition may really crystallise or unmix. VASP then calculated the cells in r²SCAN+rVV10 at one k-point, without spin. A cell counts as relaxed if no force is over 0.15 eV/Å. A learned potential proposes how the ions follow a strain or a field, and directions in which it slides are pinned. That can leave one cell's modulus a fifth too high. The moduli are Voigt's averages, an upper bound. Neighbours are counted within 1.32 times the cation's usual distance to its three nearest anions, and their means are over the cations. The mean bond length averages each kind of bond's median. The formation energy is from the elements' crystals and molecules, whose runs had their own cutoff and k-meshes, with no correction. The electrons' responses are plain r²SCAN's. The spectrum is of independent electrons on a finer mesh, with the empty bands raised by HSE06's shift. Tauc's line is fitted where α is 30,000 to 200,000 per cm, and no gap is given where it ends well below the cells' lowest transitions. The index is at 633 nm, from ε∞ in a finite field, with that spectrum's dispersion.", "check_against_measurements": {"summary": "Against measurements on dense films and bulk glasses of oxides and oxynitrides, this method's mean error, and its root-mean-square error in a change, were: density 1% low and 5% (45 cases); Young's modulus 18% low and 21% (29 cases); index 1% high and 3% (34 cases); dielectric constant κ 3% low and 37% (76 cases); Tauc gap 13% low and 23% (31 cases, and 1 with no value). Over amorphous materials of all sorts, they were 1% high and 2% for 50 bond lengths, and 1% high and 13% for 53 coordination numbers. No formation energy or thermal conductivity was compared.", "properties": {"density": {"bar": "met", "least_change_taken_as_resolved": "12%"}, "Young's modulus": {"bar": "missed, with an error in a change of 21% (23% among films), against a bar of 11% and 64% for predicting no change", "least_change_taken_as_resolved": "26%"}, "refractive index": {"bar": "missed, with an error in a change of 4.1% among films, against a bar of 3.5% and 19% for predicting no change", "least_change_taken_as_resolved": "7%"}, "dielectric constant κ": {"bar": "missed, with an error in a change of 37% (45% among films), against a bar of 15% and 90% for predicting no change", "least_change_taken_as_resolved": "57%"}, "Tauc gap": {"bar": "missed, with an error in a change of 23%, against a bar of 9% and 39% for predicting no change", "least_change_taken_as_resolved": "26%"}, "mean bond length": {"bar": "missed, with an error in a change of 2.7% among films, against a bar of 2% and 22% for predicting no change", "least_change_taken_as_resolved": "4%"}, "mean coordination number": {"bar": "missed, with an error in a change of 13% (15% among films), against a bar of 10% and 69% for predicting no change", "least_change_taken_as_resolved": "17%"}}}, "atoms_in_the_cell": {"O": 69, "Ta": 22, "Zr": 7}, "density_g_per_cm3": 6.865, "youngs_modulus_gpa": 77.127, "mean_coordination": 5.793, "mean_bond_length_angstrom": 2.008, "formation_energy_ev_per_atom": -3.143, "static_dielectric_constant": 18.019, "refractive_index": 2.075, "tauc_gap_ev": 4.729, "bulk_modulus_gpa": 76.017, "shear_modulus_gpa": 28.975, "electronic_dielectric_constant": 4.136, "hse06_gap_between_levels_at_gamma_ev": 4.841, "failures": [], "structure_from_the_learned_potential": {"cubic_cell_side_angstrom": 11.169, "positions_angstrom": {"O": [[0.421, 1.824, 4.705], [7.209, 0.978, 8.273], [1.927, 1.585, 9.483], [2.89, 0.149, 3.459], [6.868, 0.314, 4.16], [9.129, 2.924, 6.674], [6.663, 3.865, 2.519], [11.136, 1.509, 7.599], [10.236, 7.925, 9.315], [0.565, 3.895, 6.52], [4.13, 1.226, 0.369], [8.722, 10.946, 6.504], [7.79, 3.989, 8.903], [9.856, 5.193, 5.613], [1.357, 7.756, 10.662], [1.252, 6.29, 8.016], [1.104, 9.44, 8.568], [9.998, 5.614, 8.108], [2.922, 3.279, 7.639], [5.271, 1.385, 2.543], [6.579, 10.262, 1.734], [0.622, 4.055, 9.476], [6.358, 9.24, 7.822], [9.315, 2.047, 9.53], [8.789, 2.666, 4.162], [10.541, 0.29, 0.267], [3.959, 10.283, 8.776], [10.364, 8.573, 0.599], [7.368, 5.682, 6.416], [6.508, 7.78, 2.306], [3.949, 4.866, 5.229], [2.268, 11.101, 6.708], [4.889, 9.966, 3.867], [5.013, 8.114, 10.08], [8.623, 8.137, 6.871], [5.227, 6.55, 7.68], [3.356, 6.346, 9.672], [4.175, 8.931, 1.348], [6.119, 6.131, 0.238], [9.912, 3.407, 1.06], [4.79, 1.415, 8.939], [3.246, 1.722, 5.195], [0.021, 10.522, 5.729], [0.541, 5.692, 0.748], [3.024, 8.255, 7.352], [1.964, 9.494, 4.806], [5.759, 10.531, 10.672], [6.884, 1.948, 10.782], [8.883, 9.282, 4.185], [8.374, 5.709, 2.214], [9.823, 10.597, 8.968], [2.224, 10.232, 10.658], [6.462, 8.133, 5.2], [5.155, 0.185, 6.263], [10.86, 4.212, 3.406], [5.201, 4.225, 9.744], [0.013, 8.015, 6.271], [4.725, 5.695, 2.795], [10.695, 6.861, 2.723], [3.868, 7.739, 4.537], [7.724, 8.573, 11.102], [7.344, 6.767, 8.95], [1.317, 9.36, 2.066], [7.771, 1.363, 1.798], [9.465, 5.855, 10.921], [2.336, 7.07, 2.534], [5.689, 2.451, 4.739], [5.932, 3.246, 7.254], [1.545, 6.044, 5.059]], "Ta": [[5.86, 8.786, 0.551], [5.677, 10.954, 7.964], [3.26, 6.166, 4.012], [8.602, 4.641, 7.33], [1.596, 9.229, 6.751], [0.304, 6.03, 6.438], [8.684, 7.347, 10.125], [7.127, 2.254, 3.421], [5.981, 0.765, 0.822], [9.599, 9.435, 5.86], [9.356, 0.921, 8.017], [4.755, 0.658, 4.305], [1.672, 0.374, 4.986], [0.666, 7.695, 1.504], [10.423, 3.316, 5.006], [5.162, 6.156, 9.505], [10.154, 5.142, 1.85], [1.194, 2.884, 8.192], [3.293, 0.494, 10.027], [6.793, 7.516, 6.893], [6.259, 2.831, 9.05], [6.446, 5.782, 2.024]], "Zr": [[2.923, 8.431, 9.424], [4.279, 3.239, 6.164], [11.164, 9.818, 10.389], [9.252, 1.742, 0.297], [0.262, 6.045, 9.82], [6.898, 9.439, 3.661], [3.07, 9.127, 3.071]]}}, "structure_relaxed_by_dft": {"cubic_cell_side_angstrom": 11.145, "positions_angstrom": {"O": [[0.418, 1.829, 4.688], [7.202, 0.996, 8.271], [1.911, 1.562, 9.462], [2.901, 0.152, 3.438], [6.855, 0.307, 4.152], [9.111, 2.904, 6.682], [6.642, 3.836, 2.479], [11.13, 1.498, 7.549], [10.216, 7.899, 9.273], [0.562, 3.901, 6.521], [4.114, 1.241, 0.382], [8.667, 10.928, 6.473], [7.804, 3.994, 8.946], [9.816, 5.183, 5.613], [1.347, 7.746, 10.644], [1.251, 6.311, 8.009], [1.103, 9.418, 8.532], [9.987, 5.59, 8.107], [2.93, 3.249, 7.621], [5.262, 1.39, 2.55], [6.515, 10.241, 1.73], [0.635, 4.034, 9.47], [6.354, 9.215, 7.807], [9.326, 2.028, 9.504], [8.767, 2.67, 4.164], [10.499, 0.258, 0.253], [3.945, 10.265, 8.735], [10.296, 8.504, 0.566], [7.35, 5.669, 6.398], [6.504, 7.77, 2.291], [3.938, 4.86, 5.232], [2.273, 11.079, 6.692], [4.879, 9.928, 3.874], [4.995, 8.105, 10.035], [8.615, 8.112, 6.867], [5.211, 6.532, 7.655], [3.339, 6.33, 9.659], [4.148, 8.889, 1.336], [6.112, 6.164, 0.236], [9.877, 3.392, 1.072], [4.788, 1.428, 8.92], [3.241, 1.724, 5.178], [0.016, 10.518, 5.727], [0.549, 5.668, 0.75], [3.038, 8.233, 7.317], [1.932, 9.487, 4.775], [5.714, 10.521, 10.626], [6.895, 1.954, 10.774], [8.879, 9.265, 4.162], [8.35, 5.694, 2.239], [9.821, 10.566, 8.912], [2.228, 10.192, 10.628], [6.451, 8.114, 5.186], [5.151, 0.205, 6.255], [10.84, 4.21, 3.402], [5.203, 4.218, 9.755], [0.01, 8.003, 6.249], [4.715, 5.686, 2.791], [10.667, 6.85, 2.725], [3.846, 7.725, 4.537], [7.693, 8.614, 11.048], [7.332, 6.757, 8.948], [1.296, 9.356, 2.046], [7.756, 1.325, 1.805], [9.441, 5.834, 10.923], [2.317, 7.049, 2.524], [5.686, 2.448, 4.741], [5.971, 3.282, 7.246], [1.528, 6.034, 5.047]], "Ta": [[5.842, 8.76, 0.542], [5.671, 10.931, 7.96], [3.236, 6.146, 4.006], [8.572, 4.626, 7.336], [1.598, 9.205, 6.723], [0.289, 6.018, 6.434], [8.684, 7.35, 10.136], [7.113, 2.237, 3.416], [5.955, 0.77, 0.819], [9.576, 9.418, 5.85], [9.337, 0.928, 7.97], [4.738, 0.649, 4.3], [1.67, 0.382, 4.97], [0.658, 7.684, 1.495], [10.399, 3.314, 4.999], [5.156, 6.144, 9.488], [10.129, 5.135, 1.841], [1.198, 2.866, 8.17], [3.296, 0.49, 10.009], [6.779, 7.496, 6.887], [6.272, 2.834, 9.043], [6.431, 5.76, 2.024]], "Zr": [[2.921, 8.405, 9.384], [4.304, 3.236, 6.16], [11.141, 9.791, 10.35], [9.218, 1.729, 0.3], [0.272, 6.009, 9.802], [6.893, 9.408, 3.653], [3.065, 9.104, 3.06]]}}, "run_times": ["melt and quench on the learned potential PET-MAD-S 1.6 (with VASP's single points, to correct its pressure), 6 runs (98 to 101 atoms): 5,448 to 6,716 s each on 4 vCPUs (AMD EPYC, Intel Xeon).", "r²SCAN+rVV10 relaxation in VASP, 6 runs (98 to 101 atoms): 386 to 1,982 s each on 16 vCPUs (AMD EPYC, Intel Xeon).", "r²SCAN response to a field in VASP, 4 runs (98 to 101 atoms): 2,167 to 2,618 s each on 16 vCPUs (AMD EPYC).", "r²SCAN+rVV10 force constants in VASP, 4 runs (98 to 101 atoms): 397 to 826 s each on 16 vCPUs (AMD EPYC, Intel Xeon).", "r²SCAN+rVV10 elastic constants in VASP, 6 runs (98 to 101 atoms): 994 to 1,693 s each on 16 vCPUs (AMD EPYC, Intel Xeon).", "HSE06 levels in VASP, 4 runs (98 to 101 atoms): 252 to 282 s each on 16 vCPUs (AMD EPYC).", "r²SCAN optical spectrum in VASP, 4 runs (98 to 101 atoms): 648 to 1,214 s each on 16 vCPUs (AMD EPYC, Intel Xeon).", "r²SCAN response to a field in VASP (again, by damped steps, as the Born charges had missed their sum rule) (98 atoms): 3,393 s on 16 vCPUs (AMD EPYC)."]}